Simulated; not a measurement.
{"film": "amorphous In–Ga–Zn oxide (In:Ga:Zn = 3:1:1)", "defect": "one H in an oxygen vacancy", "method": "Plane-wave PAW DFT in VASP 6.6.1, with the potentials In_d, Ga_d_GW, Zn, O and H, at 450 eV, in a periodic amorphous cell of about 72 metal atoms, made self-consistent at the one k-point (¼, ¼, ¼). Each run begins with a rough one in PBEsol, which in a charged cell gives a BRMIX warning, as it starts from neutral atoms. Every run is a single point at a structure that r²SCAN relaxed in our DFT code, in a cell that a learned potential had quenched. A defect's structure is a minimum from a search about one site. It needn't be the lowest there, nor its charge the stable one. The cell has one defect for about 100 O, and a uniform background cancels any charge. Its O are matched to the perfect film's by the least movement, which also names any vacant site, and a distance from the defect is from the nearest of that site and its H. r²SCAN and LAK are meta-GGAs, and HSE06 is a screened hybrid. A shift is a core electron's binding energy, as XPS sees it, less its element's mean in the perfect cell. An initial-state shift has no hole, and is that of the depth of r²SCAN's 1s level, for the metals too. A shift with the hole comes from the cost in total energy of taking an electron from one atom's O 1s, In 3d, Ga 2p or Zn 2p shell and out of the cell, while the valence electrons relax, without spin, and the atoms and the other core electrons are held. That cost less the 1s level's depth is set against its mean over eight O, or two atoms of that metal, drawn at random from the perfect cell, and the difference is added to the initial-state shift. A defect's cell is aligned with the perfect one on the levels of the half of the atoms that lie furthest from the defect. The atoms described are any hydroxyl's O, the nearest metal to any H on metal and, where electrons are trapped, the nearby metal or pair of metals whose spheres gain most s electrons in r²SCAN. Beside an H, those must also match the metals that hold the electrons in our DFT code. If that leaves no O or no metal, the most changed one is added, which is that within 4 Å whose 1s level the defect moves most, up or down. In, Ga and Zn count as bonded to O within 2.65, 2.35 and 2.5 Å, and to H within 2.45, 2.2 and 2.25, and H to O within 1.3.", "film's_making": "The film is modelled by 8 cubic, periodic and stoichiometric cells of 168 atoms, with no surface and no hydrogen of their own. A learned potential cooled each from a melt, at 10 K/ps from 1,900 to 700 K, at no pressure. r²SCAN relaxed the cells to zero pressure, though a cube keeps a shear stress of about 1 GPa, and aged them: it put a vacancy (neutral, and +2) or a proton at each O, or a hydride beside each metal atom, relaxed, undid that and relaxed again, and kept any form that was over 0.04 eV lower with no O–O or metal–metal bond. A wider search can still find lower ones. A sputtered or ALD film isn't made so, and its structure may differ.", "known_errors": "An initial-state shift can have the wrong sign beside a defect: in our first 450 or so defects, r²SCAN's hole added 0.4 to 1.0 eV at a hydroxyl, and took 0.3 to 1.0 eV from a metal with trapped electrons, 0.2 ± 0.1 from a hydride's metal and 0.1 ± 0.2 from an O beside a vacancy. Beside a charged defect that was alone, with no free carriers, the shifts would be roughly 0.2 eV higher for each positive charge and lower for each negative one, which can be 100% of them, and that isn't added. The few drawn atoms leave the zero of the shifts with a hole unsure by about 0.04 eV, or 8% of a shift of 0.5 eV. In five defects' cells, a cutoff of 600 eV or four k-points moved r²SCAN's shifts by at most 0.01 eV, or 2% of their mean size. Between gases, such shifts were within about 5% of those of PySCF with all electrons, though each metal had only two or three gases. No larger cell was tried, and no second code has repeated a film.", "lab_check": "Against hydroxyls' measured O 1s shifts in eight crystalline hydroxides and oxyhydroxides, r²SCAN's were 14% (0.16 eV) off on average, mostly too small, which passes our bar of 25%. LAK's and HSE06's were 12% off. In amorphous InGaZnO₄, ZnGa₂O₄ and ZnAl₂O₄, seven separations of O 1s from a metal's line, less the same in that metal's own oxide, were 92% (0.23 eV) off in r²SCAN, which misses that bar, though the sources themselves scatter by 0.1 to 0.3 eV. The shifts of metal–metal bonds in GaSe and InSe had the right sign and were 33% too small, but are too few for a test. No shift at a vacancy or a hydride was checked.", "series": "XPS shifts: single H atoms in oxygen vacancies in amorphous In–Ga–Zn oxide (In:Ga:Zn = 3:1:1)", "cell": {"name": "cell 4, site 114", "atoms_with_no_defect": "In42 Ga14 Zn14 O98", "side_Å": 13.01, "film's_density_g/cm³": 6.27}, "charge": "+1", "hydrogen_is": "H on metal", "metals_about_the_vacant_site_in_the_perfect_film": "In2Zn", "atoms_within_4_Å_of_the_defect_or_described_below,_by_their_numbers_in_this_cell,_xyz_in_Å": "the vacant site: 0.08 -0.11 0.24; H 167: 0.00 0.00 0.00; In 5: 1.25 -0.82 -1.09; In 25: -1.82 0.92 0.13; O 81: -1.62 0.07 2.13; O 70: -1.50 1.60 -1.81; O 130: 1.46 0.69 -2.47; Zn 66: -0.79 -1.46 2.76; O 88: 1.58 -2.73 -0.20; O 129: -1.59 -2.57 -0.59; Ga 46: -0.12 -3.32 0.12; O 117: 0.36 -1.86 -2.67; O 126: 3.28 -0.55 -0.36; O 120: 2.72 0.68 2.22; O 156: -1.77 2.62 1.42; In 18: 1.69 2.62 -1.70; O 72: -0.41 -3.19 1.97; Zn 58: -1.55 -2.11 -2.53; O 83: 1.20 3.44 0.12; In 28: -0.97 1.71 3.25; O 109: -3.71 0.05 0.05; Zn 61: -0.15 1.15 -3.57; O 71: 0.96 -1.40 3.75", "about_this_form": ["The film doesn't go back once this defect is undone, so its changes include a lasting rearrangement."], "atoms": [{"line": "O 1s of atom 81", "is": "the most changed O within 4 Å", "neighbours_(and_how_many_O_each_metal_has)": "Zn at 1.85 Å (4 O), In at 2.09 Å (5 O), In at 2.19 Å (4 O), Zn at 2.42 Å (4 O)", "from_the_defect_Å": 2.55, "in_the_perfect_film": "Zn at 1.94 Å (4 O), In at 2.07 Å (5 O), Zn at 2.12 Å (4 O), In at 2.36 Å (5 O)", "moved_from_there_Å": 0.25, "initial-state_shift_in_r²SCAN_eV": 0.42, "of_which_the_change_from_the_perfect_film_eV": 0.53, "shift_with_the_hole_eV": {"r²SCAN": 0.24, "LAK": 0.19, "HSE06": 0.25}}, {"line": "In 3d of atom 5", "is": "the nearest metal to an H on metal", "neighbours": "O at 2.06, 2.10, 2.13 and 2.17 Å; H at 1.85 Å; nearest metal Ga at 3.10 Å", "from_the_defect_Å": 1.85, "in_the_perfect_film": "O at 2.06, 2.06, 2.11, 2.16 and 2.17 Å; nearest metal Ga at 3.13 Å", "moved_from_there_Å": 0.16, "initial-state_shift_in_r²SCAN_eV": 0.01, "of_which_the_change_from_the_perfect_film_eV": 0.39, "shift_with_the_hole_eV": {"r²SCAN": -0.16, "LAK": -0.21, "HSE06": -0.17}}], "other_atoms_within_4_Å": {"columns": "the atom (and its neighbours), its distance from the defect in Å, its initial-state shift in r²SCAN, and the change in that from the perfect film, in eV", "rows": ["In 25 (4 O and 1 H, was 5 O) 2.04 0.25 0.47", "O 70 (In3Zn) 2.85 -0.16 0.04", "O 130 (In3Zn) 2.95 0.22 -0.14", "Zn 66 (4 O) 2.98 0.38 0.35", "O 88 (In2Ga) 3.05 0.25 -0.03", "O 129 (GaZn2) 3.08 0.11 0.23", "Ga 46 (4 O) 3.22 0.06 0.10", "O 117 (In2Zn) 3.27 -0.66 -0.11", "O 126 (In4) 3.29 0.17 0.01", "O 120 (In2Ga) 3.40 -0.05 -0.02", "O 156 (In2Zn2) 3.47 0.10 0.08", "In 18 (5 O) 3.55 -0.23 -0.12", "O 72 (InGaZn2) 3.56 0.83 0.36", "Zn 58 (4 O) 3.64 -0.11 -0.01", "O 83 (In2Zn) 3.64 -0.37 0.00", "In 28 (5 O) 3.66 0.43 0.15", "O 109 (In2Zn) 3.71 -0.32 0.10", "Zn 61 (5 O) 3.75 0.02 -0.11", "O 71 (In2GaZn) 3.84 0.53 0.23"]}, "initial-state_shifts_in_r²SCAN_of_the_cell's_97_O": {"mean_change_from_the_perfect_film_of_the_13_within_4_Å_eV": 0.1, "greatest_eV": {"here": 0.83, "at_the_same_sites_in_the_perfect_film": 0.81}, "number_over_+0.8_eV": {"here": 2, "at_the_same_sites_in_the_perfect_film": 1}}, "rough_addition_to_the_shifts_beside_the_defect_if_it_were_alone,_with_no_background_or_free_carriers,_as_a_point_charge_in_the_film's_calculated_static_permittivity_eV": 0.18, "mean_seconds_for_one_hole_on_16_vCPUs,_with_the_last_two_starting_from_r²SCAN's_orbitals": {"the start in PBEsol": 253, "r²SCAN": 358, "LAK": 487, "HSE06": 2462}, "run_times": ["r²SCAN ground state, with core levels and field gradients, in VASP, 2 runs (168 atoms): 601 to 842 s each on 16 vCPUs (AMD EPYC, Intel Xeon).", "single points with a core hole in r²SCAN, then LAK, then HSE06, in VASP, 2 runs (168 atoms): 2,327 to 4,796 s each on 16 vCPUs (AMD EPYC, Intel Xeon).", "LAK ground state, with core levels and field gradients, in VASP (168 atoms): 589 s on 16 vCPUs (AMD EPYC).", "HSE06 ground state, with core levels and field gradients, in VASP (168 atoms): 3,621 s on 16 vCPUs (AMD EPYC)."]}